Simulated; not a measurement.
{"formula": "Li2SrCrN3", "space_group": "Pbca", "property": "Bader charges", "method": {"name": "r²SCAN, with Bader's analysis of the density", "program": "our DFT code", "known_error": "In our tests on over 100 crystals, our DFT code's and VASP's mean charges of an element differed by 0.01 e in the median, and by about 0.3 e at most, in perchlorates, where our DFT code's match a calculation with all the electrons."}, "notes": ["Sites are numbered by element in the order of the structure's list, and are given only where an element's atoms differ by 0.05 e or more.", "A Bader charge is not an oxidation state: in a salt it's usually smaller, and in an alloy it also counts how the atoms share the space.", "Our own script averages the atoms' charges, and gives any maximum of the density on a bond between two like atoms of a non-metal or metalloid to those atoms.", "The remaining notes are on the crystal's structure and ground state.", "The gap in r²SCAN is typically 20 to 30% too narrow, by our tests."], "structure": {"cell": {"a": 7.322, "b": 10.484, "c": 9.086}, "sites": [["Li", "8c", 0.0953, 0.2204, 0.1155], ["Li", "8c", 0.2095, 0.1843, 0.3779], ["Sr", "8c", 0.0833, 0.5827, 0.6904], ["Cr", "8c", 0.1043, 0.5823, 0.0479], ["N", "8c", 0.0723, 0.6548, 0.2165], ["N", "8c", 0.1029, 0.0956, 0.5672], ["N", "8c", 0.2098, 0.1274, 0.9511]], "relaxed_in": "r²SCAN", "starting_structure": "a measured one from the Crystallography Open Database"}, "values": {"mean_charges_e": {"Li": 0.87, "Sr": 1.5, "Cr": 1.59, "N": -1.61}, "charges_of_unlike_sites_e": {"N1": -1.67, "N2": -1.6, "N3": -1.57}, "mean_basin_volumes_Å3": {"Li": 3.3, "Sr": 17.5, "Cr": 8.4, "N": 18.2}}, "ground_state": {"method": "r²SCAN", "program": "our DFT code", "energy_above_hull_meV_per_atom": 0, "magnetic_order": "none"}, "run_times": {"this_property": ["Our DFT code, r²SCAN single point with Bader charges (56 atoms, 60 k-points): 29 s on 16 vCPUs (AMD EPYC)."]}}